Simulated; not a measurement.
{"formula": "EuSe", "space_group": "Fm-3m", "property": "the thermal expansion, the Grüneisen parameter, and the volume and bulk modulus when warm", "method": {"name": "quasi-harmonic phonons, starting from the crystal as relaxed in r²SCAN+rVV10", "program": "The DFT code; the learned potential PET-OMat", "settings": {"functional": "PBEsol", "axes": false}, "run_in": "PBEsol", "by_quantity": ["bulk modulus: PBEsol, Reuss's bound at 300 K, on the crystal relaxed again in that", "Grüneisen parameter, linear thermal expansion: PBEsol, quasi-harmonic to first order, at 300 K, on the crystal relaxed again in that", "heat capacity: PBEsol, quasi-harmonic to first order, at constant pressure, with the electrons' part, if any, at 300 K, on the crystal relaxed again in that", "mean linear thermal expansion: PBEsol, quasi-harmonic to first order, on the crystal relaxed again in that"], "in_general": "Phonons at a few wavevectors are calculated with the crystal pulled and pushed, after relaxing it in the chosen functional. Grüneisen's relation gives the expansion, at the volume of 0 K. Further anharmonicity and magnetic disorder are left out. For 50 simple crystals at 300 K, PBEsol and r²SCAN were typically 5–10% off measurement, and one time in ten a quarter off (Adachi, 2009; Corruccini and Gniewek, 1961; others). The DFT code gives the forces and stresses. Our own scripts take the compliance and the phonons by finite differences, and sum over the modes. Learned potentials, on structures that they relaxed, usually guide the choice of wavevectors and swelling.", "caveats": ["Learned potentials only chose its wavevectors and screened its stability.", "Here the full approximation takes each frequency as a straight line in the strain. In our test on seven cubic crystals, a fifth to a third of its rise over the first-order value came from that simplification.", "The ground state's runs didn't search the filling of the open d or f shell, so a state of lower energy, perhaps with a gap, may have been missed.", "This first-order formula was chosen here over the full quasi-harmonic one because it matched measured expansions better, and this crystal may have been among those compared."]}, "values": {"mean_linear_thermal_expansion_at_300_K_by_PBEsol_in_10⁻⁶/K": 14.7, "mean_linear_thermal_expansion_from_300_to_1000_K_by_PBEsol_in_10⁻⁶/K": 14.7, "mean_Grüneisen_parameter_at_300_K_by_PBEsol": 1.44, "thermal_pressure_coefficient_at_300_K_by_PBEsol_in_MPa/K": 2.21, "Reuss_bulk_modulus_at_300_K_by_PBEsol_in_GPa": "48.3 (and 51.0 at 0 K without vibrations)", "heat_capacity_at_constant_pressure_at_300_K_by_PBEsol_in_J/(K·mol_of_atoms)": 25.2, "volume_at_300_K_with_vibrations_by_PBEsol_in_Å³_per_atom": "27.02 (and 26.65 without them)", "mean_linear_thermal_expansion_at_300_K_in_the_full_quasi-harmonic_approximation_by_PBEsol_in_10⁻⁶/K": 15.9, "share_of_the_positive_part_of_the_expansion_at_300_K_that_modes_with_a_negative_Grüneisen_parameter_cancel_by_PBEsol_in_%": 0}, "structure": {"cell": {"a": 6.078}, "sites": [["Eu", "4a", 0, 0, 0], ["Se", "4b", 0.5, 0.5, 0.5]], "relaxed_in": "r²SCAN+rVV10", "starting_structure": "a measured one from the Crystallography Open Database"}, "notes_on_the_results": {"notes": ["Thermal expansion, quasi-harmonic to first order, in the DFT code with PBEsol, after relaxing the crystal again in that method, to 26.65 Å³ per atom. Its largest moment there is 6.73 μB, where r²SCAN+rVV10 gave 6.83. The phonons are frozen waves at 5 special wavevectors, in supercells of up to 8 atoms, with the crystal pulled and pushed by up to 0.8%. The wavevectors were chosen by the learned potential PET-OMat, which gives 17.4 × 10⁻⁶/K for the mean coefficient, on a structure that the potential relaxed and DFT didn't. In our tests such a set typically missed a denser one's mean coefficient by 1%, and one time in ten by 4%.", "At 300 K the mean linear coefficient is 14.7 × 10⁻⁶/K. The mean coefficient is 11.7 at 100 K, 14.2 at 200 K, 14.8 at 400 K, 14.8 at 500 K, 14.8 at 700 K and 14.6 at 1000 K, and averages 14.7 from 300 to 1000 K. By 1300 K its mean length has changed by over 1.7%, beyond which this first-order theory isn't trusted. At face value, and if the crystal stays solid, it gives 14.4 at 1300 K. The modes and the stiffness are kept as at 0 K, so a real crystal's coefficient usually rises further when hot.", "At 300 K the coefficient is the mean Grüneisen parameter, 1.44, times the heat capacity, 1.54 J/(K cm³), over three times the bulk modulus, 50.2 GPa by Reuss's bound, all at the volume that zero-point motion gives at 0 K. The first two multiply to the thermal pressure coefficient, by which the pressure rises at fixed volume: 2.21 MPa/K. The full quasi-harmonic approximation, which lets the crystal soften as it swells, gives 15.9 × 10⁻⁶/K, which is no surer. Here the full approximation takes each frequency as a straight line in the strain. In our test on seven cubic crystals, a fifth to a third of its rise over the first-order value came from that simplification.", "The lowest third of the modes, at 70 cm⁻¹ on average and with 78% of their kinetic energy on Eu, have a Grüneisen parameter of 1.01, and add 3.4 × 10⁻⁶/K to the mean coefficient. For the middle third (121 cm⁻¹, 52% on Eu) those are 1.66 and 5.5, and for the highest (151 cm⁻¹, 80% on Se) 1.81 and 5.9. In our test, a finer set of wavevectors typically moved such a parameter by under 0.1, but by up to 0.4, and a frequency by up to 6%. The electrons add −0.2 × 10⁻⁶/K to the mean coefficient. No mode at these wavevectors has a negative Grüneisen parameter.", "Zero-point motion changes the static crystal's volume by +0.41%, and warming to 300 K by a further +1.01%, which makes 27.02 Å³ per atom. That takes the bulk modulus from the static crystal's 51.0 GPa to 48.3. The heat capacity at 300 K is 24.8 J/(K·mol of atoms) at constant volume, and 25.2 at constant pressure. Of each, 0.5 is the electrons'.", "The calculated modes' frequencies follow, in cm⁻¹ at the volume of 0 K, with each one's Grüneisen parameter under an even pressure in brackets. At q = (1/4, 1/4, 1/4), which stands for 12.5% of the zone: 2 × 59 (1.89), 76 (1.24), 2 × 144 (1.94), 157 (1.50). At q = (1/2, 0, 0), which stands for 12.5% of the zone: 2 × 44 (0.10), 96 (2.00), 147 (1.37), 2 × 150 (2.09). At q = (3/4, 1/4, 1/4), which stands for 37.5% of the zone: 76 (1.37), 83 (1.25), 98 (0.91), 143 (1.97), 148 (1.94), 154 (1.70). At q = (1/2, 1/2, 0), which stands for 25.0% of the zone: 62 (0.13), 88 (2.19), 112 (1.56), 137 (1.72), 150 (1.37), 152 (2.06). At W, which stands for 12.5% of the zone: 2 × 75 (0.34), 103 (1.76), 143 (1.59), 2 × 153 (2.05). Here q is in the reciprocal axes of the conventional cell.", "In DFT the crystal is stable at the wavevectors that were calculated, near the volume that zero-point motion gives it, and hasn't been tested elsewhere. The electrons are smeared by 0.25 eV, which can hide an instability that comes from states near the Fermi level. The crystal is stable throughout the zone in the learned potential PET-OMat, on a structure that the potential relaxed and DFT didn't. Left out are defects, melting and other changes of phase, and any anharmonicity beyond the modes' shift with strain. The spins keep their order at 0 K, so what its loss does to the volume, which makes Invar and other magnets shrink, is left out too. Eu keeps one valence at every temperature here, though in some real metals that changes, and the volume with it."], "on_the_method": {"caveats": ["The wavevectors were chosen by the learned potential PET-OMat, which gives 17.4 × 10⁻⁶/K for the mean coefficient, on a structure that the potential relaxed and DFT didn't. In our tests such a set typically missed a denser one's mean coefficient by 1%, and one time in ten by 4%.", "For the middle third (121 cm⁻¹, 52% on Eu) those are 1.66 and 5.5, and for the highest (151 cm⁻¹, 80% on Se) 1.81 and 5.9. In our test, a finer set of wavevectors typically moved such a parameter by under 0.1, but by up to 0.4, and a frequency by up to 6%."]}}, "run_times": {"this_calculation": ["PBEsol single point, 19 runs (spin-polarised): from 1 s (2 atoms, 6×6×6 k-mesh) to 2.9 min (8 atoms, 128 k-points) on 4 vCPUs, summing to 24 min.", "PBEsol relaxation, 2 runs (2 atoms, spin-polarised): 12 s (12×12×12 k-mesh, 5 steps) and 15 s (16×16×16 k-mesh, 4 steps) on 4 vCPUs.", "The learned potential PET-OMat, relaxation, and quasi-harmonic phonons in supercells (2-atom unit cell): 27 s on 4 vCPUs (AMD EPYC).", "Together these used 98 vCPU-minutes."]}}